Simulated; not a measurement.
{"formula": "Gd2Co2Al", "space_group": "Immm", "property": "magnetic ground state among collinear orders", "method": {"name": "r²SCAN", "program": "dft", "known_error": "On metals of V to Ni other than oxides and halides in our tests, it told rightly whether a magnet has a net moment or is an antiferromagnet in 82 of 96, made strong magnets' net moments 14% too large on average, and gave moments to 13 of 22 that have no magnetic order. Its competing phases and elements may have used one too. Put on one zero, their energies agreed within 0.13 meV per atom in nine of ten, but about one magnetic run in fifty ended in another state."}, "notes": ["The moments are spins alone, and a site's is that within a sphere whose radius is about 0.4 of its atom's shortest bond.", "The polarisation is averaged over about 0.1 eV.", "Moments that are too large can reverse the polarisation's sign, as they do in iron.", "r²SCAN puts the magnetic metals Cr, Fe and Co too low in energy beside many of their compounds, so one that has been made can seem unstable, most of all where that element is among its competing phases.", "In our tests r²SCAN made most magnetic metals' net moments too large, a few by over half. A weak moment can be several times too large, and even a large one may not be real."], "caution": "Some of these results are doubtful; see the notes after them.", "structure": {"cell": {"a": 4.157, "b": 5.326, "c": 8.674}, "sites": [["Gd", "4i", 0, 0, 0.2958], ["Co", "4g", 0, 0.2845, 0], ["Al", "2b", 0, 0.5, 0.5]], "relaxed_in": "r²SCAN", "starting_structure": "a measured one from the Crystallography Open Database"}, "values": {"magnetic_order": "ferrimagnetic", "kind_of_order_is_decided_in_this_method": true, "net_moment_μB_per_formula_unit": 13.0, "magnetisation_T": 1.58, "site_moments_μB": {"Gd": 7.27, "Co": -1.36}, "spin_polarisation_at_fermi_level_percent": 31, "list_of_orders": [{"order": "the ground state's order (spins opposed in none of the Co–Co pairs at 2.30 Å, none at 3.03 Å, none at 4.16 Å, none at 4.82 Å, none of the Gd–Gd pairs at 3.47 Å and all of the Co–Gd pairs at 2.96 Å)", "energy_meV_per_magnetic_atom": 0}, {"order": "spins opposed in none of the Co–Co pairs at 2.30 Å, all at 3.03 Å, none at 4.16 Å, half at 4.82 Å, half of the Gd–Gd pairs at 3.47 Å and all of the Co–Gd pairs at 2.96 Å", "energy_meV_per_magnetic_atom": 22}, {"order": "spins opposed in none of the Co–Co pairs at 2.30 Å, none at 3.03 Å, all at 4.16 Å, half at 4.82 Å, half of the Gd–Gd pairs at 3.47 Å and half of the Co–Gd pairs at 2.96 Å", "energy_meV_per_magnetic_atom": 25}, {"order": "spins opposed in all of the Co–Co pairs at 2.30 Å, none at 3.03 Å, all at 4.16 Å, half at 4.82 Å, half of the Gd–Gd pairs at 3.47 Å and half of the Co–Gd pairs at 2.96 Å (0.6 μB on Co)", "energy_meV_per_magnetic_atom": 83}]}, "ground_state": {"method": "r²SCAN", "program": "dft", "energy_above_hull_meV_per_atom": 32}, "notes_on_the_results": {"notes": ["By their coarse meshes of k-points, the list's energies can be several meV off.", "Spins are parallel out to 2.30 Å, and opposed in all of the Co–Gd pairs at 2.96 Å and in all at 2.98 Å.", "This is the lowest state found from 17 collinear starts. The list's distances and energies, per Gd or Co atom, are from rougher runs with fewer k-points, on the structure relaxed from parallel spins. Some spins of a parallel start turned over by themselves, so there is no relaxed parallel state to compare with. The list leaves out further states, from +38 up."]}}